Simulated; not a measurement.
{"formula": "Ba3Tb2O5Cl2", "space_group": "I4/mmm", "property": "band gap", "method": {"name": "HSE06, without phonons or spin–orbit coupling", "program": "our DFT code"}, "notes": ["Real 4f levels can lie within the gap, and absorb light below it.", "Coordinates of k are in the reciprocal axes of the conventional cell.", "The remaining notes are on the crystal's structure and ground state.", "Tb is calculated as trivalent, with its 4f electrons held in the core, so their moment and levels are left out. Its PAW file is pslibrary's, regenerated with an added f projector that was set by agreement with VASP."], "values": {"band_gap_eV": 5.0, "gap_type": "direct", "valence_top_at": "zone-boundary point k = (0, 0, 1)", "conduction_bottom_at": "zone-boundary point k = (0, 0, 1)", "least_direct_gap_eV": 5.0}, "structure": {"cell": {"a": 4.444, "c": 24.975}, "sites": [["Ba", "2a", 0, 0, 0], ["Ba", "4e", 0, 0, 0.162], ["Tb", "4e", 0, 0, 0.4141], ["O", "2b", 0, 0, 0.5], ["O", "8g", 0, 0.5, 0.0975], ["Cl", "4e", 0, 0, 0.2944]], "relaxed_in": "r²SCAN", "starting_structure": "a calculated one from the Open Quantum Materials Database"}, "ground_state": {"method": "r²SCAN", "program": "our DFT code", "energy_above_hull_meV_per_atom": 6, "band_gap_eV": 4.0, "magnetic_order_without_4f_moments": "none"}, "notes_on_the_results": {"notes": ["The valence bands are as high at Γ, to within 0.01 eV.", "The remaining notes are on the crystal's structure and ground state.", "Tb's filled 4f level can really lie above the anions' bands, and narrow the gap greatly. Tb₂O₃'s measured optical gap is 3.8 eV (quoted by Gillen et al., arXiv:1208.0503), while in our test HSE06 gave 5.1 with Tb's 4f shell frozen."], "on_the_method": {"known_error": "In our tests on crystals other than halides to which it gave 4 to 6 eV, HSE06 missed 14 measured band gaps by 0.4 eV on average, nearly always too narrow, and 28 edges of absorption by as much, either way."}}, "run_times": {"this_property": ["Our DFT code, HSE06 single point with band energies (12 atoms, 25 k-points, bands at 4 k-points): 57 s on 16 vCPUs (AMD EPYC)."]}}